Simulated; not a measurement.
{"fragment": "AlH(CH3)2", "formula": "AlC2H7", "covered_by": "(Cp)*, 7 in the cell, or 3.8 a nm²", "abbreviations": {"Cp": "cyclopentadienyl, C5H5"}, "face": "θ-CuAl₂(001)", "about": "Part of a network of reactions for the thermal atomic layer deposition of CuAl2 on itself. The slab was cut from the crystal at rev-vdW-DF2's lattice (a = 6.044, c = 4.870 Å), and is 7.1 Å thick, with its lowest 55% of atoms held and Al outermost. In rev-vdW-DF2 it had the lowest surface energy of 29 endings of 9 low-index faces that aren't polar, each in its smallest cell, at chemical potentials midway between those of the film's equilibria with its two neighbouring solids. In rev-vdW-DF2's tests of this slab with Cl, CO and an adatom, a finer k-mesh than the energies' moved an energy of adsorption by up to 0.07 eV (5.8%), a wider cell (where the site was the same) by 0.02 eV (1.8%), and more held layers by 0.10 eV (8.0%), where the percentages are of those energies' mean size. The film is taken to be this form of the crystal, though it may grow in another, or be amorphous.", "method": "Plane-wave PAW DFT in our DFT code. rev-vdW-DF2 made the structures and vibrations, from starts that learned potentials proposed, and r²SCAN+rVV10, optB88-vdW and RPBE are single points on those structures. optB88-vdW is close kin to rev-vdW-DF2, so their agreement shows little. RPBE has no dispersion, so it binds large fragments too weakly, to the slab and to each other. A star marks what is adsorbed. Energies are electronic, with no zero-point energy unless they say so. PET-MAD ran with D3 dispersion. The slab is Al80Cu30, with its lowest 60 atoms held, in a cell of 1.83 nm² by 27.5 Å, with a dipole correction. Its k-mesh is 2×2 shifted for structures and 3×3 for energies, which are extrapolated from a Gaussian smearing of 0.2 eV. Each energy had a search for lower electronic states. rev-vdW-DF2's also tested for a magnet, and the other methods have spin only where it found one. In a bond or a structure the slab's atoms are marked (s) and the layer's (l), and z is from the slab's highest atom under the layer alone. Atoms count as bonded within 1.22 times the sum of their covalent radii plus 0.1 Å, and hollows of different stacking aren't told apart. Wavenumbers are with the slab held still, so by the reduced mass the stretch of a bond to one of its atoms is too low, by up to about half where that atom is much the lighter. The layer is held still too, so the stretch of a heavy atom's bond to one of its light atoms can be several times too low. The layer's copies are spectators, and whatever the equation names is added to them. Every structure has that same count, which stay whole on the slab but are arranged anew, and its energy is taken against the layer alone, as its own search arranged it, which needn't be the lowest way. What is added can squeeze the spectators into the rest of a small cell, which can cost more than on a wide face at this coverage. Only a metal atom that is added, bare or in a complex, may bond to spectators, and not if one of its ligands is their like. Any other bond to one counts as another species, and so as another step. Whether such a layer would form, or last at a process's temperature, isn't tested here.", "the_layer_alone_in_rev-vdW-DF2": {"copies_by_their_bonds": {"C to 1 Al (×3)": 3, "C to 1 Al (×2)": 2, "C to 1 Al": 2}, "it_rebuilds_the_face": "It moves atoms of the slab by up to about 0.9 Å."}, "known_errors": ["Against 9 binding energies of H, O and small molecules on Ru, Rh and Ir, derived from measurements, the mean absolute error was 0.33 eV (29% of the mean size) in rev-vdW-DF2, 0.49 (43%) in r²SCAN+rVV10, 0.33 (29%) in optB88-vdW and 0.29 (25%) in RPBE. In rev-vdW-DF2, all of them were too strong. RPBE's error is mostly that of NH₃ and two alkanes, which it binds too weakly or not at all. In rev-vdW-DF2, 7 differences between them of over 0.2 eV (0.61 on average) were 25% off, and 100% had the right sign. So rev-vdW-DF2 missed our pass mark (0.2 eV and 25%, with differences under 50% off and 85% right in sign). Trends between faces are barely tested. No measured case had a halogen, a precursor or a large ligand, or was on Mo or a compound.", "In all 26 whole reactions that were checked against tabulated enthalpies (of metal halides, carbonyls and RuO₄), all four methods put the way from the gaseous precursor to the film too far uphill, by a mean 1.6 to 1.9 eV a molecule (47% to 57% of the mean size). Their spread doesn't show this error, and how it's shared among the steps is unknown.", "That check is of clean faces. Among spectators only two values were checked, water's binding among O on Ru and CO's barrier to burning among O on Rh (with 0.44 of a layer, against the measured 0.5), and the mean absolute error was 0.18 eV (20% of the mean size) in rev-vdW-DF2, 0.33 (37%) in r²SCAN+rVV10, 0.18 (21%) in optB88-vdW and 0.27 (30%) in RPBE. These are too few for a pass.", "A lower arrangement may exist. A fragment that is no step's reactant has seldom had such a start.", "Of 161 random states and tops on covered faces, a search twice as long from another seed found one lower by over 0.1 eV for 29 (18%), by 1.12 eV at most, and only a higher one for 25. It found one for 1 of the 2 that had none.", "In 14 random cases with no spin in the narrower cells, VASP's r²SCAN+rVV10 gave the saddles' heights over their two ends within 0.008 eV of this program's on average (1.0% of their mean size), and 0.04 eV at worst."], "search": "The learned potential PET-MAD relaxed 112 starts, and then 160 changes to the lowest. The starts brought the free molecule down onto the layer or into a hole in it, or took its poses from the clean face, so a lower form may lie behind a barrier. Some were set aside, as a spectator rose out of contact with the slab (18 starts); two spectators came within bonding distance (7 starts); one of the slab's atoms left its site (6 starts). Another learned potential relaxed the lowest again. DFT relaxed 5 of the proposed structures.", "reaction": "AlH(CH3)2(g) → AlH(CH3)2*", "its_energy_eV": {"covered": {"rev-vdW-DF2": -0.82, "r²SCAN+rVV10": -0.92, "optB88-vdW": -0.94, "RPBE": -0.13, "range": "0.81 eV, 115% of their mean size (0.12 eV without RPBE)", "signs": "agree"}, "clean": {"rev-vdW-DF2": -1.53, "r²SCAN+rVV10": -1.71, "optB88-vdW": -1.57, "RPBE": -0.97}}, "rise_from_the_clean_face_eV": {"rev-vdW-DF2": 0.72, "r²SCAN+rVV10": 0.79, "optB88-vdW": 0.63, "RPBE": 0.84, "range": "0.21 eV, 28% of their mean size (0.16 eV without RPBE)", "signs": "agree"}, "in_rev-vdW-DF2": {"bonded": "it lies clear of the slab; Al to a spectator's C (×2)", "bonded_on_the_clean_face": "Al to 3 Al; H to 1 Al", "bonds_to_the_slab_Å": "none, and the nearest contact is 4.89 Å", "own_bonds_Å": {"Al1–C2": 1.98, "Al1–C6": 1.98, "Al1–H10": 1.61}, "bader_charge_e": -0.01, "bader_charges_e": {"Al1": 2.23, "C2": -0.68, "C6": -0.69}, "work_function_eV": {"the_layer_alone": 4.17, "with_it": 4.57}, "wavenumbers_cm-1": "28 51 56 107 118 138 163 173 186 492 521 551 580 635 695 705 732 1168 1186 1402 1405 1410 1412 1766 2914 2919 2975 2983 2986 2999", "to_the_nearest_spectators_Å": ["Al1–C(l) 2.53", "Al1–C(l) 2.54", "H5–H(l) 2.32", "H3–H(l) 2.47"], "structure_Å": "Al1 0.00 0.00 4.78; C2 -0.49 -1.91 4.97; H3 -1.02 -2.32 4.09; H4 -1.17 -2.03 5.83; H5 0.38 -2.56 5.16; C6 1.65 0.62 5.70; H7 1.87 1.68 5.53; H8 1.57 0.48 6.79; H9 2.54 0.04 5.37; H10 -1.23 1.03 4.62; C(l) 0.72 0.87 2.52; C(l) 1.04 -0.47 2.51; H(l) 1.44 -3.37 3.26; H(l) -2.96 -3.71 4.73"}, "notes": ["Some of the clean face's values are from a cell of another width.", "AlH(CH3)2* is bound differently on the clean face (Al to 3 Al; H to 1 Al), so the two faces' values are of unlike states."], "notes_on_the_results": {"doubts": ["AlH(CH3)2*, with the layer, moves an atom of the slab by about 0.88 Å, so it doesn't simply lie on the face as that was cut.", "In rev-vdW-DF2 1 of 5 starts of AlH(CH3)2* didn't stay as they were. The lowest of those moved an atom of the surface by 1.9 Å, 0.55 eV above the given state."]}, "run_times": ["a search for a fragment's layers with the learned potential PET-MAD (260 atoms): 10,960 s on 16 vCPUs (AMD EPYC).", "anneals by molecular dynamics, and relaxations with a learned potential, and not DFT (180 atoms): 95 s on one shared H100.", "relaxations with a learned potential, and not DFT, 2 runs (180 to 190 atoms): 2 to 4 s each on one shared H100.", "rev-vdW-DF2 relaxation of a slab in our DFT code, 9 runs (180 to 190 atoms): 192 to 1,384 s each on 16 vCPUs (AMD EPYC, Intel Xeon).", "rev-vdW-DF2 single point on a slab in our DFT code, with a search for lower electronic states, 4 runs (180 to 190 atoms): 63 to 484 s each on 16 vCPUs (AMD EPYC).", "a search for a fragment's poses with the learned potential PET-MAD (120 atoms): 1,030 s on 16 vCPUs (AMD EPYC).", "a search for a fragment's poses among spectators with the learned potential PET-MAD (190 atoms): 6,928 s on 16 vCPUs (Intel Xeon).", "r²SCAN+rVV10 single point on a slab in our DFT code, with a search for lower electronic states, 2 runs (180 to 190 atoms): 354 to 531 s each on 16 vCPUs (AMD EPYC, Intel Xeon).", "optB88-vdW single point on a slab in our DFT code, with a search for lower electronic states, 2 runs (180 to 190 atoms): 135 to 192 s each on 16 vCPUs (AMD EPYC, Intel Xeon).", "RPBE single point on a slab in our DFT code, with a search for lower electronic states, 2 runs (180 to 190 atoms): 119 to 134 s each on 16 vCPUs (AMD EPYC, Intel Xeon).", "rev-vdW-DF2 force constants of an adsorbate by finite differences in our DFT code, 2 runs (190 atoms): 766 to 1,662 s each on 16 vCPUs (AMD EPYC, Intel Xeon).", "rev-vdW-DF2 relaxation with a molecule's height held in our DFT code, with the learned potential PET-MAD choosing the steps (190 atoms): 1,412 s on 16 vCPUs (Intel Xeon)."]}